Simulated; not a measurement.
{"title": "Selective deposition: binding and first reactions of OctPO₃H₂ [octylphosphonic acid] on amorphous HfO₂ with 6.7 OH per nm²", "notation": "A star marks what is bound to the surface.", "series": [{"series": "Selective deposition: OctPO₃H₂ [octylphosphonic acid] on each surface", "what_changes": "the surface"}, {"series": "Selective deposition: each inhibitor on amorphous HfO₂ with 6.7 OH per nm²", "what_changes": "the inhibitor"}], "method": {"slab": "The slab was cut from a glass that the learned potential PET-MAD-S 1.6 quenched from the melt, and that r²SCAN+rVV10 relaxed to zero stress. Its lower part is held, and carries three split water molecules. That potential placed the water, and annealed the slab, and r²SCAN+rVV10 then chose among several forms. The cell holds 2 copies of that patch, and the counts and areas in its description are for one. For this record DFT relaxed all but the 98 held atoms of the slab's 210 (Hf₅₆H₂₈O₁₂₆), in a periodic cell of 15.25 by 15.68 Å at 91° (2.39 nm²) that is 35 Å high.", "dft": "Plane-wave PAW DFT, with a cutoff of 540 eV (around which the plane waves fade out), the Γ point alone, Gaussian smearing of 0.01 eV and a dipole correction. Each gas is one molecule in a box, at the same cutoff. Structures were converged on r²SCAN+rVV10's own forces, to 0.03 eV/Å unless a doubt says otherwise, by our optimiser, in which a learned potential only chooses the next point. Each energy is then a single point with a search for lower electronic states, magnetic ones included. The values in HSE06-D3(BJ), optB88-vdW, rev-vdW-DF2 and ωB97M-V are such single points on r²SCAN+rVV10's structures, and not those methods' own minima or saddles.", "search_for_poses": "Poses of the whole molecule were proposed by the learned potential PET-MAD-S 1.6.0 and another learned potential, from 240 starts and by brief heating. DFT relaxed 7 of the lowest. The bound state is the lowest that stayed whole, of those and of the reactions' own starts, and a lower one may exist.", "search_for_reactions": "The sorts of reaction were chosen by rule, from the molecule's groups and the face's sites. Each was searched with the potential PET-MAD (PET-MAD-S 1.6, learned from r²SCAN without spin), with D3(BJ) added, from many docked starts at a few sites of each kind and from the lowest poses, by climbing from half-made bonds and by driving them. A second search with a learned potential proposed further paths. DFT followed the likeliest paths of the likeliest sorts, going by their tops and by how firmly their products are held. A product is its own path's, where one was joined, and a lower one may lie at another site. A saddle has a negative curvature in DFT, and was followed down on both sides. No barrier was searched for between the gas, the bound state and a path's own start. A lower path, or another reaction altogether, may exist.", "warnings": "The optimiser's points go through the program's interface for dynamics, which can warn of a trajectory's energy whenever the search jumps to an unrelated structure. A real change of electronic state at a given structure shows against its single point, and is then listed as a doubt.", "states": "All of these are r²SCAN+rVV10's, unless a key names another method. An atom's number is its place in the cell, and a bonded neighbour is any atom within about 1.3 times the sum of the covalent radii, which at a saddle can be a mere contact. Energies count from the surface before the step, with any arriving gas far away. An imaginary wavenumber is from DFT's curvature along a direction that the optimiser's model gave, so its size is a lower limit. A slab's gap and edges are those of the whole thin slab at its k-points, surface states and underside included, so they aren't the material's own. Where a molecule has no bound empty level, its LUMO is a state of its box. The dipole is the whole cell's, and is positive where its positive end is on top. Positions are those of the molecule and the atoms that hold it, with the vacuum along +z."}, "known_errors": ["This method's transition states missed our check against measurements: r²SCAN+rVV10 put 18 of 19, mostly of small molecules on silicon and metals, lower against the gas than experiments do, and was off by 0.38 eV on average (76% of their mean size, or 3.7 decades in a rate at 250 °C), and rev-vdW-DF2 by 0.30 eV (59%). A second check judged r²SCAN+rVV10's mean errors by pass marks that we fixed beforehand. Its measurements are mostly of small molecules, and its desorptions mostly of weakly bound ones, near 200 K. The 55 free-energy barriers to desorption from metals were 22% off, mostly too high, which passes, but is no better than guessing one value for all (rev-vdW-DF2 was 30% off, mostly too low, and misses). Without Au and Ag r²SCAN+rVV10's error is 32%, which would miss. The 31 on bare oxides and graphite were 18% off, which passes (rev-vdW-DF2 was 29% off, and misses). The 20 prefactors of desorption were 1.5 decades off, mostly too high, which only just passes, but is no better than guessing one value for all. The 16 free-energy barriers to a first reaction on metals were 26% off, mostly too low, which misses (rev-vdW-DF2 was 26% off, mostly too low, and misses). The 14 free-energy barriers to a layer's decomposition on metals were 51% off, mostly too high, which misses, and is no better than guessing one value for all (rev-vdW-DF2 was 50% off, and misses). The worst was four times too high, in a perfect layer that left its fragments no free site, and 3 more layers gave no value. The 10 chances that a precursor reacts at a collision were 4.2 decades off, too high in 8, which misses, and is no better than guessing one value for all (rev-vdW-DF2 was 4.0 decades off, too high in 8, and misses). About half of those references are our estimates from the dose that saturates a face, whereas the calculation is for its best site. The 12 chances that H₂ or CH₄ reacts at a collision with a metal were 1.6 decades off, too high in 12, which passes (rev-vdW-DF2 was 1.0 decades off, too high in 10, and passes). The 43 full layers' densities were 27% off, which misses. On metals the outcome was right for 42 of 43 molecules that react on heating, and 18 of 27 that leave whole, which misses. Another 5 of its slowest cases hadn't ended. No rate was checked for a precursor of Mo, Ru or Hf, on a native oxide, or for any precursor on a layer.", "In r²SCAN+rVV10, 39 bound states moved by 0.02 eV on average (1% of the binding), and by 0.2 eV at most. The tops of 34 fastest reactions moved by 0.11 eV (11% of the barrier): four were lower by 0.1 to 0.5 eV, and three were higher, the worst by 0.8 and 1.2 eV. Once a slower reaction's top fell by 0.5 eV, which made it the fastest. Both searches share their potentials and their rules for sites, so they can miss the same path.", "Outside the rates, energies are electronic ones, extrapolated to no smearing, with no zero-point, thermal or entropy terms and no spin–orbit coupling. They hold for this slab and coverage, and the slab's size wasn't varied for this case.", "The face is one ideal slab, without steps, defects or impurities other than any that its description names, and it carries one such molecule in each cell.", "These are calculated steps on ideal slabs, and no forecast of whether or where a film grows, even where the methods agree. A rule that we built on such steps called 22 of 50 published cases of selective deposition rightly (44%), where always saying “no selectivity” gets 25."], "doubts": ["This is one patch of 1.2 nm² of one glass, whose sites differ from each other and from other patches'."], "binding": {"value": {"quantity": "adsorption energy, which is negative where it binds. With its sign turned it's the barrier to desorption, if none lies in the way of adsorption", "eV": {"r²SCAN+rVV10": -2.39, "HSE06-D3(BJ)": -2.52, "optB88-vdW": -2.37, "rev-vdW-DF2": -2.06, "ωB97M-V": -2.33}, "agreement": "The slab's 5 methods with dispersion agree on the sign, and span 0.46 eV, or 19% of r²SCAN+rVV10's value."}, "relaxed_poses_above_the_lowest_in_r²SCAN+rVV10_eV": "0.00 (it reacted), 0.31 (it reacted), 0.32, 0.32, 0.36, 0.40 (it reacted), 0.48. These are the relaxations' own energies, before any search for a lower magnetic state.", "held_by": "1 bond between its O and the face's Hf and 2 hydrogen bonds between its H and the face's O", "shortest_distances_Å": {"its O to the face's Hf": 2.15, "its H to the face's O": 1.46}, "its_most_stretched_bond": "O–H, by 9%", "states": {"the surface alone": {"bonded_neighbours_Å": {"Hf141": "O199 2.00, O111 2.04, O159 2.06, O139 2.12, O133 2.20, O121 2.25", "O205": "H207 0.96, Hf109 2.03"}, "bader_charges_e": {"Hf141": 2.71, "O205": -1.26}, "gap_eV": {"r²SCAN+rVV10": 4.28, "HSE06-D3(BJ)": 5.3}, "band_edges_from_the_vacuum_eV": {"r²SCAN+rVV10": {"highest_filled": -5.68, "lowest_empty": -1.39}, "HSE06-D3(BJ)": {"highest_filled": -6.37, "lowest_empty": -1.07}}, "dipole_e_Å": 0.91}, "the free molecule": {"bonded_neighbours_Å": {"P219": "O220 1.47, O221 1.60, O222 1.60, C218 1.79", "O220": "P219 1.47", "H240": "O221 0.96"}, "bader_charges_e": {"P219": 3.63, "O220": -1.54, "H240": 0.61}, "homo_lumo_gap_eV": {"r²SCAN+rVV10": 6.79, "HSE06-D3(BJ)": 7.32}}, "the bound molecule": {"bonded_neighbours_Å": {"Hf141": "O159 2.07, O111 2.10, O139 2.14, O199 2.15, O220 2.15, O133 2.23, O121 2.28", "O205": "H207 0.96, Hf109 2.11", "P219": "O220 1.51, O221 1.55, O222 1.56, C218 1.78", "O220": "P219 1.51, Hf141 2.15", "H240": "O221 1.05"}, "bader_charges_e": {"Hf141": 2.77, "O205": -1.26, "P219": 3.68, "O220": -1.54, "H240": 0.66, "sum over the atoms from the gas": -0.06}, "gap_eV": {"r²SCAN+rVV10": 4.23, "HSE06-D3(BJ)": 5.27}, "dipole_e_Å": 0.92}}, "vibrations": {"method": "r²SCAN+rVV10, harmonic, with imaginary wavenumbers written as negative", "moving_atoms": "C8H21O5P", "zero_point_energy_less_the_reactants_eV": 0.05, "wavenumbers_per_cm": [3821, 3726, 3102, 3080, 3078, 3053, 3041, 3035, 3024, 3014, 3010, 3009, 3005, 2998, 2992, 2987, 2974, 2971, 2963, 2460, 2265, 1514, 1502, 1498, 1493, 1490, 1481, 1475, 1472, 1435, 1430, 1400, 1389, 1385, 1373, 1348, 1343, 1340, 1334, 1326, 1317, 1302, 1283, 1258, 1242, 1215, 1205, 1137, 1134, 1120, 1080, 1075, 1072, 1058, 1052, 1037, 1018, 1006, 997, 989, 961, 931, 901, 854, 825, 793, 775, 749, 738, 729, 725, 553, 533, 497, 479, 461, 446, 429, 408, 396, 371, 332, 323, 299, 281, 275, 262, 235, 217, 209, 191, 177, 175, 163, 145, 124, 104, 97, 85, 72, 68, 54, 35, 31, 30]}, "positions_Å": "Hf109 6.17 0.25 16.78; O111 9.63 0.02 13.49; O121 9.15 -2.55 14.80; O133 11.83 0.52 14.87; O139 7.87 -0.37 15.87; Hf141 9.97 -0.54 15.49; O159 11.54 -1.89 15.54; O199 9.91 1.36 16.49; O205 6.79 0.40 18.79; H207 6.10 0.12 19.40; C211 19.18 -5.72 20.05; C212 17.74 -5.44 20.47; C213 17.07 -4.33 19.67; C214 15.64 -4.08 20.13; C215 14.92 -2.93 19.43; C216 13.48 -2.81 19.92; C217 12.62 -1.79 19.18; C218 11.24 -1.68 19.84; P219 10.05 -0.73 18.92; O220 9.89 -1.26 17.52; O221 8.74 -0.84 19.75; O222 10.52 0.76 18.87; H223 19.78 -4.81 20.09; H224 19.65 -6.46 20.71; H225 19.22 -6.11 19.04; H226 17.14 -6.35 20.37; H227 17.71 -5.17 21.54; H228 17.09 -4.59 18.60; H229 17.66 -3.41 19.76; H230 15.07 -5.01 20.00; H231 15.64 -3.89 21.21; H232 14.92 -3.06 18.35; H233 15.45 -1.99 19.63; H234 13.48 -2.58 20.99; H235 13.00 -3.80 19.83; H236 13.11 -0.81 19.18; H237 12.51 -2.09 18.14; H238 10.79 -2.67 19.96; H239 11.32 -1.24 20.84; H240 7.94 -0.29 19.35; H241 10.29 1.12 17.93"}, "reactions": [{"sort": "condensation of its O–H with the face's O–H group", "equation": "OH* + OctPO₃H₂ → C₈H₁₈O₃P* + H₂O, with further changes of bonds", "reacting_bonds": {"where_the_path's_search_began": "at a Hf atom bonded to six O, beside an OH bonded to one Hf, with the acid's other O binding", "bonds_to_form": ["H240–O205", "Hf141–O220"], "bonds_to_break": ["O221–H240"], "bonds_free_to_break_or_stay": ["Hf109–O205"]}, "outcome": "No saddle was found. The path rose to a shallow minimum 0.06 eV above its start. So as far as it was followed, the step needs only the rise to the path's end. The rest of the way to the gas wasn't calculated.", "doubts": ["Some of these results are doubtful; see the notes after them."], "values": [{"quantity": "energy of the path's last minimum, from the reactants apart. It lies near or above the products apart, and no barrier between the two is known", "eV": {"r²SCAN+rVV10": -2.33, "HSE06-D3(BJ)": -2.47, "optB88-vdW": -2.32, "rev-vdW-DF2": -2.02, "ωB97M-V": -2.25}, "agreement": "The slab's 5 methods with dispersion agree on the sign, and span 0.45 eV, or 19% of r²SCAN+rVV10's value."}, {"quantity": "reaction energy with the by-product in the gas, from the reactants apart", "eV": {"r²SCAN+rVV10": -2.58, "HSE06-D3(BJ)": -2.73, "optB88-vdW": -2.57, "rev-vdW-DF2": -2.25, "ωB97M-V": -2.67}, "agreement": "The slab's 5 methods with dispersion agree on the sign, and span 0.48 eV, or 19% of r²SCAN+rVV10's value."}], "states": [{"state": "the path's start", "is": "a minimum", "energy_eV": -2.39, "lengths_Å": {"H240–O205": 1.46, "Hf141–O220": 2.16, "O221–H240": 1.05, "Hf109–O205": 2.11}, "bonded_neighbours_Å": {"Hf109": "O139 2.03, O205 2.11, O161 2.11, O193 2.17, O101 2.21, O143 2.22, O187 2.23", "Hf141": "O159 2.07, O111 2.10, O139 2.14, O199 2.15, O220 2.16, O133 2.23, O121 2.28", "O205": "H207 0.96, Hf109 2.11", "O220": "P219 1.51, Hf141 2.16", "O221": "H240 1.05, P219 1.55", "H240": "O221 1.05"}, "bader_charges_e": {"Hf109": 2.74, "Hf141": 2.77, "O205": -1.26, "O220": -1.54, "O221": -1.49, "H240": 0.66, "sum over the atoms from the gas": -0.06}, "gap_eV": {"r²SCAN+rVV10": 4.23, "HSE06-D3(BJ)": 5.26}, "dipole_e_Å": 0.93}, {"state": "the path's end", "is": "a minimum", "energy_eV": -2.33, "lengths_Å": {"H240–O205": 1.11, "Hf141–O220": 2.11, "O221–H240": 1.31, "Hf109–O205": 2.21}, "bonded_neighbours_Å": {"Hf109": "O139 2.02, O161 2.08, O101 2.17, O193 2.17, O143 2.21, O205 2.21, O187 2.22", "Hf141": "O159 2.08, O220 2.11, O111 2.12, O199 2.13, O139 2.15, O133 2.23, O121 2.30", "O205": "H207 0.96, H240 1.11, Hf109 2.21", "O220": "P219 1.52, Hf141 2.11", "O221": "P219 1.52", "H240": "O205 1.11"}, "bader_charges_e": {"Hf109": 2.73, "Hf141": 2.77, "O205": -1.25, "O220": -1.53, "O221": -1.53, "H240": 0.65}, "gap_eV": {"r²SCAN+rVV10": 4.23, "HSE06-D3(BJ)": 5.28}, "dipole_e_Å": 0.84}, {"state": "the surface after the step", "is": "a minimum", "lengths_Å": {"Hf141–O220": 2.06}, "bonded_neighbours_Å": {"Hf109": "O139 2.02, O161 2.09, O221 2.10, O193 2.18, O187 2.19, O143 2.20, O101 2.35", "Hf141": "O220 2.06, O111 2.07, O159 2.08, O139 2.12, O121 2.23, O133 2.24, O199 2.31", "O220": "P219 1.55, Hf141 2.06", "O221": "P219 1.55, Hf109 2.10"}, "bader_charges_e": {"Hf109": 2.74, "Hf141": 2.76, "O220": -1.51, "O221": -1.52}, "gap_eV": {"r²SCAN+rVV10": 4.27, "HSE06-D3(BJ)": 5.35}, "band_edges_from_the_vacuum_eV": {"r²SCAN+rVV10": {"highest_filled": -5.7, "lowest_empty": -1.42}, "HSE06-D3(BJ)": {"highest_filled": -6.39, "lowest_empty": -1.04}}, "dipole_e_Å": 0.84, "other_bonds_since_the_reactants": "Hf109–O221 and O199–H241 formed, and O222–H241 parted"}, {"state": "the leaving gas", "is": "a molecule of H₂O", "lengths_Å": {"H240–O205": 0.96}, "bonded_neighbours_Å": {"O205": "H207 0.96, H240 0.96", "H240": "O205 0.96"}, "bader_charges_e": {"O205": -1.13, "H240": 0.57}, "homo_lumo_gap_eV": {"r²SCAN+rVV10": 7.22, "HSE06-D3(BJ)": 7.97}}], "positions_Å": {"the surface after the step": "O101 4.78 -0.74 15.34; Hf109 6.28 0.33 16.78; O111 9.64 0.01 13.43; O121 9.17 -2.54 14.79; O133 11.84 0.51 14.87; O139 7.86 -0.44 15.78; Hf141 9.94 -0.54 15.40; O143 5.59 -1.58 17.62; O159 11.52 -1.89 15.59; O161 5.94 1.39 15.01; O187 6.73 2.44 17.18; O193 4.24 0.88 17.26; O199 9.60 1.73 15.56; C211 17.29 -4.57 19.41; C212 15.92 -4.26 20.01; C213 15.31 -2.97 19.47; C214 13.84 -2.80 19.86; C215 13.31 -1.39 19.65; C216 11.80 -1.29 19.88; C217 11.30 0.13 20.09; C218 9.77 0.23 20.08; P219 9.14 0.60 18.43; O220 9.97 -0.27 17.44; O221 7.64 0.19 18.38; O222 9.33 2.08 18.13; H223 18.00 -3.76 19.62; H224 17.70 -5.50 19.82; H225 17.23 -4.68 18.33; H226 15.25 -5.11 19.82; H227 15.99 -4.19 21.10; H228 15.37 -2.94 18.38; H229 15.89 -2.12 19.84; H230 13.23 -3.51 19.29; H231 13.71 -3.07 20.92; H232 13.55 -1.05 18.64; H233 13.83 -0.70 20.34; H234 11.53 -1.89 20.76; H235 11.28 -1.74 19.02; H236 11.68 0.50 21.05; H237 11.73 0.79 19.32; H238 9.32 -0.71 20.42; H239 9.40 1.02 20.73; H241 9.45 2.03 16.51"}, "notes_on_the_results": {"doubts": ["By the surface after the step, O199–H241 formed, and O222–H241 parted too. The energies include that.", "Another proposed path, which might be lower, came to nothing in DFT. It reacted in another way first."]}}, {"sort": "scission of its O–H bond", "equation": "OctPO₃H₂ → C₈H₁₈O₃P* + H*, by O–H scission", "reacting_bonds": {"where_the_path's_search_began": "with the molecule's H brought to an OH bonded to one Hf, and its O to a Hf atom bonded to six O, across the bond between those", "bonds_to_form": ["H241–O199", "O220–Hf141"], "bonds_to_break": ["O222–H241"], "bonds_free_to_break_or_stay": ["O199–Hf141"]}, "outcome": "One saddle was found on the path. Another proposed path has a saddle 0.11 eV lower in r²SCAN+rVV10, but was passed over, as its product was poorer or its other stages higher or not found.", "doubts": ["Some of these results are doubtful; see the notes after them."], "values": [{"quantity": "barrier, from the bound molecule to the highest saddle", "eV": {"r²SCAN+rVV10": 0.03, "HSE06-D3(BJ)": 0.03, "optB88-vdW": 0.05, "rev-vdW-DF2": 0.04, "ωB97M-V": 0.06}, "agreement": "The slab's 5 methods with dispersion span 0.03 eV."}, {"quantity": "energy of the highest saddle, from the reactants apart", "eV": {"r²SCAN+rVV10": -2.36, "HSE06-D3(BJ)": -2.48, "optB88-vdW": -2.32, "rev-vdW-DF2": -2.01, "ωB97M-V": -2.27}, "agreement": "The slab's 5 methods with dispersion agree on the sign, and span 0.47 eV, or 20% of r²SCAN+rVV10's value."}, {"quantity": "reaction energy with all the products on the surface, from the reactants apart", "eV": {"r²SCAN+rVV10": -2.91, "HSE06-D3(BJ)": -3.09, "optB88-vdW": -2.89, "rev-vdW-DF2": -2.55, "ωB97M-V": -2.9}, "agreement": "The slab's 5 methods with dispersion agree on the sign, and span 0.54 eV, or 19% of r²SCAN+rVV10's value."}], "notes": ["In the potential, 6 of the 27 paths that were found reached the product with no saddle."], "states": [{"state": "the saddle", "is": "a saddle", "energy_eV": -2.36, "lengths_Å": {"H241–O199": 1.21, "O220–Hf141": 2.12, "O222–H241": 1.2, "O199–Hf141": 2.22}, "angles_deg": {"O222–H241–O199": 173, "Hf141–O199–H241": 107, "O199–Hf141–O220": 80}, "imaginary_wavenumber_per_cm": 301, "bonded_neighbours_Å": {"Hf141": "O159 2.07, O111 2.11, O220 2.12, O139 2.14, O199 2.22, O133 2.23, O121 2.24", "O199": "H201 0.97, H241 1.21, Hf141 2.22", "O220": "P219 1.52, Hf141 2.12", "O222": "H241 1.20, P219 1.53", "H241": "O222 1.20, O199 1.21"}, "bader_charges_e": {"Hf141": 2.77, "O199": -1.27, "O220": -1.53, "O222": -1.5, "H241": 0.64, "sum over the atoms from the gas": -0.1}, "gap_eV": {"r²SCAN+rVV10": 4.23, "HSE06-D3(BJ)": 5.29}, "dipole_e_Å": 0.81}, {"state": "the path's end", "is": "a minimum", "energy_eV": -2.91, "lengths_Å": {"H241–O199": 0.98, "O220–Hf141": 2.06, "O222–H241": 1.78, "O199–Hf141": 2.29}, "bonded_neighbours_Å": {"Hf141": "O220 2.06, O111 2.07, O159 2.08, O139 2.15, O121 2.22, O133 2.25, O199 2.29", "O199": "H201 0.98, H241 0.98, Hf141 2.29", "O220": "P219 1.54, Hf141 2.06", "O222": "P219 1.51", "H241": "O199 0.98"}, "bader_charges_e": {"Hf141": 2.77, "O199": -1.28, "O220": -1.52, "O222": -1.54, "H241": 0.64, "sum over the atoms from the gas": -0.12}, "gap_eV": {"r²SCAN+rVV10": 4.26, "HSE06-D3(BJ)": 5.32}, "dipole_e_Å": 0.77}], "notes_on_the_results": {"doubts": ["Another proposed path, which might be lower, came to nothing in DFT. It reacted in another way first."]}}], "other_sorts_that_were_searched": [{"sort": "a reaction in which its O–H bond parts", "equation": "OctPO₃H₂ → PC₈H₁₈O₃* + H*", "outcome": "DFT followed it, but its top, its product or its rate was unsound, so its values are left out. As calculated it wasn't clearly faster than those that are given, though it might be."}], "rates": {"about": "Rates are by transition-state theory, from each named method's energies on r²SCAN+rVV10's structures, with a value for each temperature. The spread is the range of the methods' logarithms. rev-vdW-DF2 and optB88-vdW are close kin, so their agreement shows little. Gases are ideal, with their translation, rigid rotation, symmetry number and spin. Calculated vibrations are r²SCAN+rVV10's harmonic ones, of the whole molecule and of the surface's light atoms that it engages. A small imaginary one counts as real, and any under 50 cm⁻¹ is raised to that. Estimated vibrations come from a rule of ours, which turns a gas's rigid motions into soft vibrations and is fitted to calculated ones, so their prefactors are only typical ones. On 919 calculated states, most of them outside that fit, it misses the free energy's thermal part by 12% on average (about 13-fold in a rate at 280 °C), and by far more with bulky ligands, so it's shifted to match a like calculated state where there is one. Every site is taken to cover 0.2 nm², to match the calculated one, to ignore its neighbours and to trap each molecule that strikes it while it's empty. Desorption follows from that by detailed balance. “At once” marks a constant over kT/h, about 10¹³ s⁻¹, where this theory fails and no spread is given. A reaction's rate is how fast an unreacted site is converted for good, if that were its only reaction. A product can fall back until its by-product leaves, or until a further step uses it up, which is assumed to take a second. Only the time that a site spends unreacted is counted, so a rate can exceed that step's. The rate includes the wait for a molecule, so it can't exceed the collisions, and methods that all reach that limit may still differ on the barrier. Tunnelling, other conformers and a weakly bound molecule's free gliding are left out, so the spread isn't the whole error. These are single steps on an ideal face, and not rates of growth.", "celsius": [150, 250, 350, 450], "gas_pressure_Pa": 10, "log10_collisions_with_a_site_per_second": [4.3, 4.2, 4.2, 4.1], "the_whole_molecule": {"vibrations": "calculated", "entropy_of_adsorption_J_per_mol_K_at_250_C_and_1_bar": -272, "desorption": {"log10_prefactor_per_second_at_250_C": 22.2, "arrhenius_activation_energy_eV_at_250_C": {"r²SCAN+rVV10": 2.36, "rev-vdW-DF2": 2.03, "optB88-vdW": 2.34, "HSE06-D3(BJ)": 2.49, "ωB97M-V": 2.3}, "log10_rate_constant_per_second": {"r²SCAN+rVV10": [-5.9, -0.5, 3.1, 5.7], "rev-vdW-DF2": [-2.0, 2.7, 5.8, 8.0], "optB88-vdW": [-5.7, -0.3, 3.3, 5.9], "HSE06-D3(BJ)": [-7.5, -1.8, 2.1, 4.8], "ωB97M-V": [-5.2, 0.1, 3.6, 6.2], "spread": [5.5, 4.5, 3.7, 3.2]}}, "log10_share_of_sites_taken_if_it_did_not_react": {"r²SCAN+rVV10": [0.0, 0.0, 0.0, -1.6], "rev-vdW-DF2": [0.0, 0.0, -1.6, -3.9], "optB88-vdW": [0.0, 0.0, 0.0, -1.7], "HSE06-D3(BJ)": [0.0, 0.0, 0.0, -0.8], "ωB97M-V": [0.0, 0.0, -0.1, -2.0], "spread": [0.0, 0.0, 1.6, 3.1]}}, "reactions": [{"equation": "OH* + OctPO₃H₂ → C₈H₁₈O₃P* + H₂O, with further changes of bonds", "note": "Its energy rises all the way to its products, with no transition state.", "vibrations": "calculated and estimated", "log10_chance_that_a_colliding_molecule_reacts_before_it_leaves": {"r²SCAN+rVV10": [0.0, 0.0, 0.0, 0.0], "rev-vdW-DF2": [0.0, 0.0, 0.0, 0.0], "optB88-vdW": [0.0, 0.0, 0.0, 0.0], "HSE06-D3(BJ)": [0.0, 0.0, 0.0, 0.0], "ωB97M-V": [0.0, 0.0, 0.0, 0.0], "spread": [0.0, 0.0, 0.0, 0.0]}, "log10_rate_per_site_per_second_if_it_were_the_only_reaction": {"r²SCAN+rVV10": [4.3, 4.2, 4.2, 4.1], "rev-vdW-DF2": [4.3, 4.2, 4.2, 4.1], "optB88-vdW": [4.3, 4.2, 4.2, 4.1], "HSE06-D3(BJ)": [4.3, 4.2, 4.2, 4.1], "ωB97M-V": [4.3, 4.2, 4.2, 4.1], "spread": [0.0, 0.0, 0.0, 0.0]}}, {"equation": "OctPO₃H₂ → C₈H₁₈O₃P* + H*, by O–H scission", "note": "By r²SCAN+rVV10 at 250 °C its product mostly falls back, so its rate rests on the assumed further step, and would be higher if that is quicker.", "vibrations": "calculated and estimated", "over_its_transition_state_from_the_bound_molecule": {"log10_prefactor_per_second_at_250_C": 12.8, "log10_rate_constant_per_second": {"r²SCAN+rVV10": ["at once", 13.0, 13.0, 12.9], "rev-vdW-DF2": [12.9, 12.9, 12.8, 12.9], "optB88-vdW": [12.8, 12.8, 12.8, 12.8], "HSE06-D3(BJ)": ["at once", 12.9, 12.9, 12.9], "ωB97M-V": [12.7, 12.7, 12.7, 12.7], "spread": [null, 0.3, 0.3, 0.2]}}, "log10_rate_per_site_per_second_if_it_were_the_only_reaction": {"r²SCAN+rVV10": [4.2, 3.6, 2.9, 0.8], "rev-vdW-DF2": [4.1, 3.4, 1.1, -1.7], "optB88-vdW": [4.1, 3.6, 2.9, 0.7], "HSE06-D3(BJ)": [4.2, 3.9, 3.3, 2.0], "ωB97M-V": [4.2, 3.9, 3.3, 0.8], "spread": [0.1, 0.5, 2.2, 3.7]}}]}, "run_times": ["placing of the adsorbate's starts, by geometry alone: 9 s on 4 vCPUs (Intel Xeon).", "relaxations with a learned potential, and not DFT, 2 runs (241 atoms): 2 to 69 s each on one shared H100.", "anneals by molecular dynamics, and relaxations with a learned potential, and not DFT, 4 runs (238 to 241 atoms): 37 to 93 s each on one shared H100.", "search for poses with the learned potential PET-MAD-S 1.6.0 and D3 (241 atoms): 3,036 s on 16 vCPUs (AMD EPYC).", "r²SCAN+rVV10 relaxation, with the learned potential PET-MAD choosing the steps, 17 runs (210 to 241 atoms): 159 to 1,595 s each on 16 vCPUs (AMD EPYC, Intel Xeon).", "r²SCAN+rVV10 single point, with a search for lower electronic states, 17 runs (210 to 241 atoms): 365 to 1,456 s each on 16 vCPUs (AMD EPYC, Intel Xeon).", "r²SCAN+rVV10 relaxation of a molecule in the DFT code, with the learned potential PET-MAD choosing the steps (31 atoms): 38 s on 16 vCPUs (AMD EPYC).", "r²SCAN+rVV10 single point of a molecule in the DFT code, with a search for lower electronic states (31 atoms): 72 s on 16 vCPUs (AMD EPYC).", "search for the step's paths with the learned potential PET-MAD and D3(BJ), 2 runs (241 atoms): 6,692 to 8,342 s each on 32 vCPUs (AMD EPYC, Intel Xeon).", "first guesses at the step's saddles with the learned potential PET-MAD and D3(BJ), 2 runs (241 atoms): 772 to 807 s each on 16 vCPUs (AMD EPYC).", "searches for saddles and their ends with a learned potential, and not DFT, 6 runs (241 atoms): 45 to 488 s each on one shared H100.", "turning groups about their bonds, with no energies, 2 runs: 4 to 6 s each on 4 vCPUs (AMD EPYC).", "checks of the proposed structures with the learned potential PET-MAD and D3(BJ), 2 runs (241 atoms): 880 to 927 s each on 8 vCPUs (AMD EPYC, Intel Xeon).", "r²SCAN+rVV10 search for saddles and their ends in the DFT code, with the learned potential PET-MAD choosing the steps, 3 runs (241 atoms): 7,292 to 12,836 s each on 32 vCPUs (AMD EPYC, Intel Xeon).", "rev-vdW-DF2 single point of a molecule in the DFT code, with a search for lower electronic states (31 atoms): 25 s on 16 vCPUs (AMD EPYC).", "optB88-vdW single point of a molecule in the DFT code, with a search for lower electronic states (31 atoms): 92 s on 16 vCPUs (Intel Xeon).", "HSE06-D3(BJ) single point of a molecule in the DFT code, with a search for lower electronic states (31 atoms): 46 s on 16 vCPUs (AMD EPYC).", "ωB97M-V single point of a molecule in the DFT code, with a search for lower electronic states (31 atoms): 326 s on 16 vCPUs (Intel Xeon).", "rev-vdW-DF2 single point, with a search for lower electronic states, 4 runs (210 to 241 atoms): 229 to 980 s each on 16 vCPUs (AMD EPYC, Intel Xeon).", "optB88-vdW single point, with a search for lower electronic states, 4 runs (210 to 241 atoms): 251 to 985 s each on 16 vCPUs (AMD EPYC, Intel Xeon).", "HSE06-D3(BJ) single point, with a search for lower electronic states (210 atoms): 45 s on one H200.", "ωB97M-V single point, with a search for lower electronic states (210 atoms): 153 s on one H200.", "rev-vdW-DF2 single points on 3 structures in the DFT code, with a search for lower electronic states, 2 runs (241 atoms): 674 to 1,215 s each on 16 vCPUs (AMD EPYC, Intel Xeon).", "a run of the DFT code that needed more memory, 3 runs (241 atoms): 472 to 795 s each on 16 vCPUs (AMD EPYC).", "optB88-vdW single points on 3 structures in the DFT code, with a search for lower electronic states, 2 runs (241 atoms): 1,311 to 1,513 s each on 32 vCPUs (Intel Xeon).", "HSE06-D3(BJ) single points on 3 structures in the DFT code, with a search for lower electronic states, 2 runs (241 atoms): 8,239 to 8,326 s each on 32 vCPUs (Intel Xeon).", "a run of the DFT code that needed more memory, 3 runs (238 to 241 atoms): 4,875 to 5,545 s each on 32 vCPUs (Intel Xeon).", "ωB97M-V single points on 3 structures in the DFT code, with a search for lower electronic states, 2 runs (241 atoms): 10,588 to 10,893 s each on 60 vCPUs (AMD EPYC).", "r²SCAN+rVV10 relaxation of a molecule in the DFT code, with the learned potential PET-MAD choosing the steps (3 atoms): 35 s on 8 vCPUs (Intel Xeon).", "r²SCAN+rVV10 single point of a molecule in the DFT code, with a search for lower electronic states (3 atoms): 37 s on 8 vCPUs (Intel Xeon).", "rev-vdW-DF2 single point of a molecule in the DFT code, with a search for lower electronic states (3 atoms): 16 s on 8 vCPUs (AMD EPYC).", "optB88-vdW single point of a molecule in the DFT code, with a search for lower electronic states (3 atoms): 13 s on 8 vCPUs (AMD EPYC).", "HSE06-D3(BJ) single point of a molecule in the DFT code, with a search for lower electronic states (3 atoms): 17 s on 8 vCPUs (AMD EPYC).", "ωB97M-V single point of a molecule in the DFT code, with a search for lower electronic states (3 atoms): 37 s on 8 vCPUs (AMD EPYC).", "r²SCAN+rVV10 search near a path's top in the DFT code, with the learned potential PET-MAD choosing the steps (241 atoms): 487 s on 16 vCPUs (AMD EPYC).", "r²SCAN+rVV10 single point, with a search for lower electronic states (241 atoms): 1,004 s on 32 vCPUs (Intel Xeon).", "HSE06-D3(BJ) single point, with a search for lower electronic states, 3 runs (241 atoms): 1,651 to 2,281 s each on 32 vCPUs (Intel Xeon).", "ωB97M-V single point, with a search for lower electronic states, 2 runs (241 atoms): 4,942 to 5,911 s each on 32 vCPUs (AMD EPYC).", "ωB97M-V single point, with a search for lower electronic states (241 atoms): 6,603 s on 60 vCPUs (AMD EPYC).", "r²SCAN+rVV10 force constants by finite differences in the DFT code, 19 runs (31 to 241 atoms): 1,387 to 8,712 s each on 16 vCPUs (AMD EPYC, Intel Xeon)."]}